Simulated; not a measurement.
{"formula": "MgZrAs2", "space_group": "R-3m", "property": "electric field gradients and quadrupole couplings", "method": {"name": "r²SCAN", "program": "dft", "known_error": "In our tests on 74 crystals, 83 quadrupole couplings of various elements lay typically 10% from the measured ones, and within 25% four times in five, though small ones can be far off."}, "notes": ["The gradients are for atoms at rest. Vzz is the tensor's principal value of largest size. A coupling is the size of eQVzz/h, for the isotope's tabulated quadrupole moment Q (Stone, IAEA, INDC(NDS)-0833, 2021)."], "caution": "Some of these results are doubtful; see the notes after them.", "structure": {"cell": {"a": 3.875, "c": 19.231}, "sites": [["Mg", "3a", 0, 0, 0], ["Zr", "3b", 0, 0, 0.5], ["As", "6c", 0, 0, 0.249]], "relaxed_in": "r²SCAN", "starting_structure": "a calculated one from the Alexandria database"}, "values": {"sites": {"Mg": {"Vzz_1e21_V_per_m2": 0.17, "asymmetry": 0.0, "isotope": "25Mg", "quadrupole_coupling_size_MHz": 0.826, "highest_NQR_line_MHz": 0.248}, "Zr": {"Vzz_1e21_V_per_m2": -1.48, "asymmetry": 0.0, "isotope": "91Zr", "quadrupole_coupling_size_MHz": 6.3, "highest_NQR_line_MHz": 1.89}, "As": {"Vzz_1e21_V_per_m2": -0.73, "asymmetry": 0.0, "Vzz_axis": "along c", "isotope": "75As", "quadrupole_coupling_size_MHz": 5.49, "highest_NQR_line_MHz": 2.75}}}, "ground_state": {"method": "r²SCAN", "program": "dft", "energy_above_hull_meV_per_atom": 35, "magnetic_order": "none"}, "notes_on_the_results": {"notes": ["By Löwdin's projections, As's p orbital along the axis of Vzz holds 1.46 electrons, and the two across it 1.44 each on average. These counts move charge from anions to cations, so they compare only between sites with like neighbours, and to about 0.03 electron. In our tests an imbalance of under 0.2 electron followed the gradient poorly.", "At Mg and Zr, a coarser mesh of k-points may change the gradient by up to a quarter, or by 0.04 × 10²¹ V/m² where it is small."]}, "run_times": {"this_property": ["r²SCAN single point with electric field gradients, 2 runs (4 atoms): 9 s (5,324 k-points) and 13 s (13,500 k-points) on 16 vCPUs.", "r²SCAN single point (4 atoms, 2,916 k-points): 22 s on 4 vCPUs (AMD EPYC).", "Together these used 7.3 vCPU-minutes."]}}